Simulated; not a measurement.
{"formula": "V2Co2Au", "space_group": "P4/mbm", "property": "Bader charges", "method": {"name": "r²SCAN, with Bader's analysis of the density", "program": "our DFT code", "known_error": "In our tests on over 100 crystals, our DFT code's and VASP's mean charges of an element differed by 0.01 e in the median, and by about 0.3 e at most, in perchlorates, where our DFT code's match a calculation with all the electrons."}, "notes": ["A Bader charge is not an oxidation state: in a salt it's usually smaller, and in an alloy it also counts how the atoms share the space.", "Our own script averages the atoms' charges, and gives any maximum of the density on a bond between two like atoms of a non-metal or metalloid to those atoms.", "Electrons between the atoms, as in an electride, count as an atom's unless the density has a maximum there.", "The values leave out spin–orbit coupling.", "The remaining notes are on the crystal's structure and ground state.", "r²SCAN puts the magnetic metals Cr, Fe and Co too low in energy beside many of their compounds, so one that has been made can seem unstable, most of all where that element is among its competing phases.", "r²SCAN can give a metal moments that are too large, or that the real one lacks, and can choose the wrong order."], "structure": {"cell": {"a": 6.809, "c": 2.755}, "sites": [["V", "4g", 0.1635, 0.6635, 0], ["Co", "4h", 0.3697, 0.8697, 0.5], ["Au", "2b", 0, 0, 0.5]], "relaxed_in": "r²SCAN", "starting_structure": "a calculated one from the Alexandria database"}, "values": {"mean_charges_e": {"V": 1.08, "Co": -0.69, "Au": -0.79}, "mean_basin_volumes_Å3": {"V": 9.7, "Co": 12.8, "Au": 18.8}}, "ground_state": {"method": "r²SCAN", "program": "our DFT code", "energy_above_hull_meV_per_atom": 119, "magnetic_order": "antiferromagnetic"}, "run_times": {"this_property": ["Our DFT code, r²SCAN single point with Bader charges (10 atoms, 650 k-points, spin-polarised): 1.7 min on 16 vCPUs (Intel Xeon)."]}}